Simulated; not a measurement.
{"what": "The passage of one Cs atom through graphene with a divacancy whose 4 rim atoms are replaced by O.", "series": ["Metals through graphene with a divacancy whose 4 rim atoms are replaced by O (the metal changes)", "Cs through openings in graphene (the opening changes)"], "method": "Plane-wave PAW DFT in our DFT code, with a smooth cutoff about 540 eV, Gaussian smearing of 0.05 eV, a dipole correction and a search for lower electronic states at each minimum and top. Structures, and every value that names no other method, are from r²SCAN+rVV10 on a shifted 2×2 k-mesh, at its own lattice constant. The values of HSE06+rVV10, rev-vdW-DF2, RPBE are single points at those structures, and not their own minima or saddles. HSE06's rVV10 has our DFT code's own fitted damping. RPBE has no dispersion. Each value under energies includes the change that r²SCAN+rVV10 gave on a shifted 4×4 k-mesh. The periodic cell is neutral, with one guest, and the sheet free-standing, with no substrate, metal film or field. Energies are static, with no zero-point or thermal terms, and with collinear spin and no spin–orbit coupling.", "search": "The learned potential PET-MAD-S 1.6 proposed the structures: it dropped the atom on up to ten spots of each face (or of one, where they're alike) and put it at 16 random places in the sheet, all within 2.5 Å of the defect's middle, and relaxed 15 ways through, of which 1 had its minima relaxed in DFT. The minima and tops given here were then relaxed in r²SCAN+rVV10, with every atom free and the cell fixed, the tops by a climbing elastic band. The atom was also dropped into the widest channel in r²SCAN+rVV10 itself. The path is the lowest over all those hops, which may be joined through copies by symmetry. Hops that looked far lower than the highest weren't climbed. No path was tried on which the atom stays behind in place of one of the sheet's, so a lower route may exist.", "lab_check": "The barriers are unchecked, as we found no measured one for a metal's passage through a known opening. Against related measurements, mostly on supported sheets or bulk crystals, r²SCAN+rVV10 missed two of our marks. Taking a top under the free atom's energy plus 0.3 eV as passable, it gave 4 of 5 reported outcomes (3 of them inferred with DFT's help), but not the only one that was blocked, Au at bilayer silica. For K on graphene it gave a binding 46% (0.46 eV) stronger, and a height just over 7% lower, than those on graphite, against marks of 25% and 7%. It met our marks on 6 bond lengths in graphene's holes (1.2% off on average; 4 are EXAFS fits of N-doped carbon powders) and on adatoms' sites and magnetism (5 of 6 right, but not Co's site).", "known_errors": "The search can miss a lower path or minimum. A second one, with other random starts and twice the effort, moved 5 of 58 random cases' barriers by over 0.1 eV: one down by 0.4 eV (53%), and four up by 8 to 14%. Another learned potential led DFT to a barrier over 0.1 eV lower in 2 of 27 (by 4 to 5%), and to such a deeper minimum in 1 of 28 (by 7% of its binding). Cells about twice as large moved 10 barriers by 0.05 eV on average (1.5% of their mean, but 45% of the smallest), and their binding energies by up to 7%, though the cases that depend most on the k-mesh weren't among them. In 4 cases VASP, on the same structures, differed by up to 0.02 eV in the barrier (at most 8%) and up to 0.13 eV in the binding energy (29% of that one).", "definitions": "A minimum counts if the guest has pulled none of the sheet's atoms from its place and lies within 3.3 Å of the defect's axis, or else only where no other was found. A landing is the lowest such one that an atom dropped from that side relaxed into, which can lie within the sheet, or at which the proposed paths stopped at over 0.5 Å from the middle on that side, if the way from there has the same top. A barrier is the path's top over that landing, so it leaves out the energy to get away again afterwards. The binding energy is the free atom's and the empty sheet's, less that of the deepest minimum that counts, which needn't lie on the path. A height is over the sheet's middle plane, as that lies about the atom. The solid metal is bcc Cs.", "empty_sheet": {"cell": "C66O4", "unstrained_lattice_constant_A": 2.455, "faces_are_alike": true, "widest_straight_channel_radius_to_the_nuclei_A": 1.9, "buckling_A": 0.01, "cell_moment_muB": {"r²SCAN+rVV10": 0.0, "HSE06+rVV10": 0.0, "rev-vdW-DF2": 0.0, "RPBE": 0.0}, "work_function_of_the_upper_face_eV": 3.96, "about": "This is the lowest form that was found from starts near the plain cut. One whose atoms have hopped to other sites could be lower.", "largest_move_as_the_opening_relaxed_A": 0.1}, "free_atom_moment_muB": {"r²SCAN+rVV10": 1.0, "HSE06+rVV10": 1.0, "rev-vdW-DF2": 1.0, "RPBE": 1.0}, "energies": {"barrier_from_above_eV": {"r²SCAN+rVV10": 6.17, "HSE06+rVV10": 6.33, "rev-vdW-DF2": 5.79, "RPBE": 5.72}, "binding_energy_eV": {"r²SCAN+rVV10": 2.12, "HSE06+rVV10": 2.03, "rev-vdW-DF2": 1.86, "RPBE": 1.25}, "top_over_the_free_atom_eV": {"r²SCAN+rVV10": 4.04, "HSE06+rVV10": 4.3, "rev-vdW-DF2": 3.93, "RPBE": 4.46}, "deepest_minimum_over_the_solid_metal_eV": {"r²SCAN+rVV10": -1.34}, "top_over_the_solid_metal_eV": {"r²SCAN+rVV10": 4.82}, "deepest_minimum_over_an_adatom_on_the_perfect_sheet_eV": {"r²SCAN+rVV10": -0.38, "HSE06+rVV10": -0.38, "rev-vdW-DF2": -0.33, "RPBE": -0.16}, "top_over_an_adatom_on_the_perfect_sheet_eV": {"r²SCAN+rVV10": 5.79, "HSE06+rVV10": 5.96, "rev-vdW-DF2": 5.47, "RPBE": 5.56}}, "agreement": {"barrier_from_above": "The 4 functionals span 0.61 eV (10% of r²SCAN+rVV10's value), and agree on the sign.", "binding_energy": "The 4 functionals span 0.87 eV (41% of r²SCAN+rVV10's value), and agree on the sign.", "top_over_the_free_atom": "The 4 functionals span 0.53 eV (13% of r²SCAN+rVV10's value), and agree on the sign."}, "rates": {"about": "log₁₀ of the passages a second of an atom at the upper landing, by Arrhenius's law with an assumed, and not calculated, attempt frequency of 10¹³ per second. It leaves out getting away on the far side, and the atom's leaving by easier ways.", "at_100_C": {"r²SCAN+rVV10": -70.3, "HSE06+rVV10": -72.5, "rev-vdW-DF2": -65.2, "RPBE": -64.3, "spread_in_decades": 8.2}, "at_400_C": {"r²SCAN+rVV10": -33.2, "HSE06+rVV10": -34.4, "rev-vdW-DF2": -30.3, "RPBE": -29.8, "spread_in_decades": 4.6}}, "landing_from_above": {"height_A": 2.29, "nearest_neighbours_A": {"O": [2.96, 2.97, 2.97, 2.97]}, "guest_hirshfeld_moment_muB": 0.0, "guest_bader_charge_e": 0.93, "largest_move_of_a_sheet_atom_A": 0.03, "cell_moment_muB": {"r²SCAN+rVV10": 0.0, "HSE06+rVV10": 0.0, "rev-vdW-DF2": 0.0, "RPBE": 0.0}, "about_the_moments": "On the finer k-mesh r²SCAN+rVV10 gives the cell 0.45 μB, so these moments, and the splitting of any levels, come partly from the coarser one.", "work_function_of_the_upper_face_eV": 2.56}, "top_of_the_path": {"height_A": 0.02, "nearest_neighbours_A": {"O": [2.53, 2.58, 2.62, 2.7], "C": [2.58, 2.83, 2.85, 3.0, 3.1, 3.1, 3.21]}, "guest_hirshfeld_moment_muB": 0.01, "guest_bader_charge_e": 0.86, "sheet_bonds_opened": ["C–O from 1.38 to 3.51 Å"], "largest_move_of_a_sheet_atom_A": 1.95, "cell_moment_muB": {"r²SCAN+rVV10": 0.05, "HSE06+rVV10": 1.0, "rev-vdW-DF2": 0.0, "RPBE": 0.0}, "about_the_moments": "On the finer k-mesh r²SCAN+rVV10 gives the cell 0.85 μB, so these moments, and the splitting of any levels, come partly from the coarser one.", "work_function_of_the_upper_face_eV": 4.34, "energy_of_bending_the_sheet_alone_eV": 5.53}, "path": {"about": "From above to below, in r²SCAN+rVV10, without the finer mesh. Energies count from the landing from above, and the images' include the smearing's entropy.", "steps": [{"minimum_eV": 0.0, "height_A": 2.29, "nearest_neighbours_A": {"O": [2.96, 2.97, 2.97, 2.97]}}, {"hop": "climbed", "top_eV": 6.11, "images_height_A": [2.29, 2.4, 2.46, 1.59, 0.02, -1.79, -2.19, -2.33, -2.29], "images_eV": [0.0, 1.74, 2.07, 3.68, 6.1, 2.85, 1.78, 1.92, 0.0], "images_cell_moment_muB": [0, 0, 0, 0, 0, 0, 0, 0, 0], "its_dips_relaxed": [{"minimum_eV": 1.73, "height_A": -2.17, "nearest_neighbours_A": {"O": [2.69, 2.97, 3.12, 3.13], "C": [3.19, 3.27]}}]}, {"minimum_eV": 0.0, "height_A": -2.29, "nearest_neighbours_A": {"O": [2.96, 2.97, 2.97, 2.97]}}], "crosses_this_far_from_the_axis_A": 0.6}, "structures": {"about": "Cartesian positions in Å, from r²SCAN+rVV10, of the guest and of 24 of the sheet's atoms about its way.", "cell": [[14.728, 0.0, 0.0], [-7.364, 12.755, 0.0], [0.0, 0.0, 14.0]], "empty": ["C -1.78 2.49 0.00", "O -0.58 1.81 0.00", "C -1.82 3.88 0.00", "C 1.82 -3.88 0.00", "O 0.58 -1.81 0.00", "C 1.78 -2.49 0.00", "O 1.86 0.41 0.00", "C 3.04 -0.30 0.00", "C 0.63 2.48 0.00", "C 1.84 1.78 0.00", "C 0.63 3.90 0.00", "C 2.98 -1.72 0.00", "C 4.27 0.37 0.00", "C 3.06 2.49 0.00", "C -4.27 -0.37 0.00", "C -4.30 -1.79 0.00", "C -3.06 -2.49 0.00", "C -3.04 0.30 0.00", "O -1.86 -0.41 0.00", "C -2.98 1.72 0.00", "C -0.63 -3.90 0.00", "C 0.59 -4.62 0.00", "C -1.84 -1.78 0.00", "C -0.63 -2.48 0.00"], "landing_from_above": ["Cs 0.01 0.03 2.28", "C -1.79 2.50 -0.01", "O -0.56 1.81 -0.02", "C -1.82 3.89 -0.01", "C 1.82 -3.89 0.02", "O 0.56 -1.81 0.02", "C 1.79 -2.50 0.02", "O 1.85 0.42 -0.01", "C 3.06 -0.30 -0.01", "C 0.64 2.50 -0.03", "C 1.85 1.80 -0.02", "C 0.63 3.91 -0.03", "C 2.98 -1.72 0.01", "C 4.28 0.37 -0.01", "C 3.07 2.50 -0.02", "C -4.28 -0.37 0.00", "C -4.31 -1.79 0.00", "C -3.07 -2.50 0.01", "C -3.06 0.30 0.00", "O -1.85 -0.42 0.01", "C -2.98 1.72 0.00", "C -0.63 -3.91 0.03", "C 0.60 -4.63 0.03", "C -1.85 -1.80 0.01", "C -0.64 -2.50 0.02"], "top_of_the_path": ["Cs -0.53 -0.14 -0.11", "C -1.84 2.59 -0.79", "O -0.59 2.11 -1.26", "C -1.83 3.96 -0.48", "C 1.85 -3.94 0.47", "O 0.65 -2.06 1.22", "C 1.80 -2.55 0.65", "O 1.96 0.41 -0.44", "C 3.07 -0.31 0.01", "C 0.64 2.56 -0.70", "C 1.84 1.81 -0.46", "C 0.65 3.96 -0.46", "C 2.96 -1.73 0.31", "C 4.29 0.36 0.00", "C 3.07 2.51 -0.25", "C -4.27 -0.37 -0.08", "C -4.23 -1.76 0.27", "C -3.01 -2.52 0.62", "C -3.23 0.33 -0.89", "O -2.64 -0.28 -1.78", "C -3.02 1.80 -0.66", "C -0.60 -4.03 0.65", "C 0.63 -4.69 0.48", "C -1.83 -1.96 1.18", "C -0.67 -2.71 1.05"]}, "run_times": ["relaxation with r²SCAN+rVV10 in our DFT code (2 atoms): 4 s on 8 vCPUs (AMD EPYC).", "starting structures, relaxed by the learned potential PET-MAD-S 1.6 (70 atoms): 58 s on 4 vCPUs (AMD EPYC).", "r²SCAN+rVV10 relaxations in our DFT code, with searches for lower electronic states, 8 runs (70 to 71 atoms): 95 to 833 s each on 16 vCPUs (AMD EPYC, Intel Xeon).", "a search for resting places and paths, by the learned potential PET-MAD-S 1.6 (71 atoms): 601 s on 8 vCPUs (Intel Xeon).", "r²SCAN+rVV10 climbing elastic band in our DFT code, with a search for lower electronic states at its top (71 atoms): 3,457 s on 16 vCPUs (Intel Xeon).", "single points in our DFT code, with searches for lower electronic states, by r²SCAN+rVV10, rev-vdW-DF2, RPBE, 4 runs (1 to 71 atoms): 75 to 962 s each on 16 vCPUs (AMD EPYC).", "HSE06+rVV10 single point in our DFT code, started from r²SCAN+rVV10's, with searches for lower electronic states, 3 runs (1 to 71 atoms): 16 to 82 s each on one H100.", "single points in our DFT code, with searches for lower electronic states, by r²SCAN+rVV10 (70 atoms): 141 s on 16 vCPUs (AMD EPYC).", "HSE06+rVV10 single point in our DFT code, started from r²SCAN+rVV10's, with searches for lower electronic states (70 atoms): 37 s on one H200.", "r²SCAN+rVV10 relaxation of the solid metal in our DFT code (1 atoms): 62 s on 8 vCPUs (Intel Xeon)."]}